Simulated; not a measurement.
{"formula": "CsKCd2BiSb", "space_group": "P3m1", "property": "plasma frequency and Fermi velocity", "method": {"name": "r²SCAN+rVV10", "program": "The DFT code and BoltzTraP2 26.3.1", "known_error": "In our tests on 28 metals, its plasma frequencies missed the measured ones by 13% in the median and were mostly too high, most of all in the magnets Fe and FeSn, at 1.7 and 2.6 times the measured."}, "notes": ["The remaining notes are on the crystal's structure and ground state.", "The ground state's two gaps alone don't show whether spin–orbit coupling has inverted the bands."], "caution": "Some of these results are doubtful; see the notes after them.", "structure": {"cell": {"a": 4.899, "c": 10.833}, "sites": [["Cs", "1a", 0, 0, 0], ["K", "1a", 0, 0, 0.4946], ["Cd", "1b", "1/3", "2/3", 0.2743], ["Cd", "1c", "2/3", "1/3", 0.7122], ["Bi", "1b", "1/3", "2/3", 0.7346], ["Sb", "1c", "2/3", "1/3", 0.2664]], "relaxed_in": "r²SCAN+rVV10", "starting_structure": "a calculated one from the Open Quantum Materials Database"}, "values": {"plasma_frequency_eV": null, "rms_fermi_velocity_1e5_m_per_s": null, "resistivity_times_mean_free_path_1e-16_ohm_m2": null}, "ground_state": {"method": "r²SCAN+rVV10", "program": "dft", "energy_above_hull_meV_per_atom": 33, "magnetic_order": "none"}, "notes_on_the_results": {"notes": ["BoltzTraP2 interpolated the bands from 2109 irreducible k-points. The sums over the Fermi surface are at 300 K, without spin–orbit coupling. The plasma frequency is Drude's, unscreened. All electrons are taken to have one mean free path λ, which isn't calculated. Correlations that make electrons heavier are left out. The figures below failed a check, so they are only a guide, and aren't given as values.", "The plasma frequency is 0.56 eV in the ab plane and 0.02 along c, with a root mean square of 0.46. The root-mean-square velocity is 5.99 × 10⁵ m/s. On their own k-mesh, these sums have 0.008 states per eV and atom at the Fermi level.", "The resistivity times λ is 1400 × 10⁻¹⁶ Ω m² in the ab plane and over 100000 along c, with a harmonic mean of 2100. A product of over 999 isn't given as a value, since it is only rough, and the k-mesh's noise can make it far too low.", "With under 0.02 states per eV and atom at the Fermi level the sums are unsure, since the k-meshes may miss or misjudge such small pockets of carriers.", "A plasma frequency under 0.2 eV may be mostly the k-mesh's noise.", "The remaining notes are on the crystal's structure and ground state.", "The ground state's bands, in r²SCAN+rVV10, touch or overlap only slightly, and that functional can close a real gap."]}, "run_times": {"this_property": ["r²SCAN+rVV10 single point with band energies (6 atoms, 243 k-points, bands at 54 k-points): 29 s on 4 vCPUs (Intel Xeon).", "r²SCAN+rVV10 single point with band energies, 8 runs (6 atoms, 243 k-points): from 12 s (bands at 119 k-points) to 43 s (bands at 2,109 k-points) on 16 vCPUs, summing to 2.8 min.", "BoltzTraP2, band interpolation and Boltzmann transport, 5 runs (6 atoms, 6 bands): from 4 s (54 irreducible k-points) to 26 s (2,109 irreducible k-points) on 4 vCPUs (Intel Xeon), summing to 47 s.", "Together these used 50 vCPU-minutes."]}}